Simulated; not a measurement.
{"formula": "Na4P2S6", "space_group": "C2/m", "property": "elastic stiffness", "method": {"name": "r²SCAN, from the stresses under strains of about 1% with the atoms relaxed, at 0 K", "program": "dft", "known_error": "In our tests of r²SCAN on semiconductors and insulators without moments, the bulk modulus was typically 6% from the measured one (167 crystals), and the shear modulus 4%, mostly too high (57)."}, "notes": ["The constants are the independent ones, in Voigt's notation, with x along a and y in the plane of a and b.", "The first three moduli are a polycrystal's, as Hill's means of Reuss's and Voigt's bounds, and they give the sound speeds and the Debye temperature. The hydrostatic bulk modulus is a single crystal's, in the limit of zero pressure. The minimum conductivity is Cahill's estimate of what vibrations alone would carry in the same solid fully disordered, at high temperature, and isn't the crystal's.", "An elastically stable crystal can still have unstable vibrations.", "The remaining notes are on the crystal's structure and ground state.", "The gap in r²SCAN is typically 20 to 30% too narrow, by our tests."], "caution": "The crystal's structure or ground state is in some doubt; see the notes after the results.", "values": {"bulk_modulus_GPa": 23.6, "shear_modulus_GPa": 14.2, "young_modulus_GPa": 35.5, "poisson_ratio": 0.25, "elastically_stable": true, "elastic_constants_GPa": {"C11": 39.6, "C12": 16.2, "C13": 10.2, "C22": 54.3, "C23": 12.6, "C33": 43.9, "C44": 13.8, "C55": 13.4, "C66": 14.1, "C15": -4.9, "C25": 6.1, "C35": -1.7, "C46": 1.2}, "density_g_per_cm3": 2.11, "hydrostatic_bulk_modulus_GPa": 23.2, "bulk_modulus_bounds_GPa": [23.2, 24.0], "shear_modulus_bounds_GPa": [13.6, 14.8], "universal_anisotropy_index": 0.5, "bulk_over_shear_modulus": 1.66, "young_moduli_along_x_y_z_GPa": [30.6, 40.7, 39.5], "linear_compressibilities_along_x_y_z_per_TPa": [18.1, 8.72, 16.3], "longitudinal_sound_speed_km_per_s": 4.49, "transverse_sound_speed_km_per_s": 2.59, "mean_sound_speed_km_per_s": 2.88, "debye_temperature_K": 303, "minimum_lattice_thermal_conductivity_W_per_m_K": 0.67}, "structure": {"cell": {"a": 6.747, "b": 11.214, "c": 7.53, "beta": 107.03}, "sites": [["Na", "4g", 0, 0.1627, 0], ["Na", "4h", 0, 0.3159, 0.5], ["P", "4i", 0.4457, 0, 0.8421], ["S", "4i", 0.2947, 0, 0.2426], ["S", "8j", 0.2232, 0.3488, 0.2314]], "relaxed_in": "r²SCAN", "starting_structure": "a calculated one from the Materials Project"}, "ground_state": {"method": "r²SCAN", "program": "dft", "energy_above_hull_meV_per_atom": 0, "magnetic_order": "none"}, "notes_on_the_results": {"notes": ["The remaining notes are on the crystal's structure and ground state.", "Learned potentials relaxed some other structures of this formula and put them higher, and DFT didn't calculate them, so one may still be lower."]}, "run_times": {"this_property": ["r²SCAN relaxation in a fixed cell for the elastic constants, 9 runs (12 atoms, 84 k-points): from 12 s (6 steps) to 23 s (7 steps) on 16 vCPUs, summing to 2.5 min."]}}